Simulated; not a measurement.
{"material": "amorphous Zn₆₀Sn₄₀ oxide", "family": "amorphous oxide semiconductors", "design": {"base": "Zn", "second": "Sn", "second_percent": 40, "third": null, "third_percent": 0, "fourth": null, "fourth_percent": 0}, "nominal_atomic_percent": {"O": 58.33, "Sn": 16.67, "Zn": 25.0}, "method": "The learned potential PET-MAD-S 1.6 cooled 6 melts of about 102 atoms (starting temperature 3100 to 3500 K) at 68 to 77 K/ps, with its pressure corrected to DFT's, to 45% of their starting temperature, and then to 300 K in a few ps. r²SCAN+rVV10 then relaxed each glass's atoms and volume at 0 K. Springs kept the hot anions from pairing. So fast a quench leaves more disorder than a real glass has, and the composition may really crystallise or unmix. VASP then calculated the cells in r²SCAN+rVV10 at one k-point, without spin. A cell counts as relaxed if no force is over 0.15 eV/Å. A learned potential proposes how the ions follow a strain or a field, and directions in which it slides are pinned. That can leave one cell's modulus a fifth too high. The moduli are Voigt's averages, an upper bound. Neighbours are counted within 1.32 times the cation's usual distance to its three nearest anions, and their means are over the cations. The mean bond length averages each kind of bond's median. The formation energy is from the elements' crystals and molecules, whose runs had their own cutoff and k-meshes, with no correction. The electrons' responses are plain r²SCAN's. ε∞ is from our DFT code, by perturbation theory on a 3×3×3 mesh, with the cells as VASP had relaxed them. The ions' part of κ is VASP's, with Born charges from a finite field at one k-point. The spectrum is VASP's, of independent electrons on a 3×3×3 mesh, with the empty bands raised by HSE06's shift. Tauc's line is fitted where α is 30,000 to 200,000 per cm, and no gap is given where it ends well below the cells' lowest transitions. The index is at 633 nm, from our DFT code's ε∞, with that spectrum's dispersion.", "check_against_measurements": {"summary": "Against measurements on dense films and bulk glasses of oxides and oxynitrides, this method's mean error, and its root-mean-square error in a change, were: density 1% low and 5% (45 cases); Young's modulus 18% low and 21% (29 cases); index 1% high and 3% (34 cases); dielectric constant κ 3% low and 37% (76 cases); Tauc gap 13% low and 23% (31 cases, and 1 with no value). Over amorphous materials of all sorts, they were 1% high and 2% for 50 bond lengths, and 1% high and 13% for 53 coordination numbers. No formation energy or thermal conductivity was compared. Those cases had ε∞ from VASP's finite field at one k-point, so the index and κ with our DFT code's ε∞ haven't been compared with measurements.", "properties": {"density": {"bar": "met", "least_change_taken_as_resolved": "12%"}, "Young's modulus": {"bar": "missed, with an error in a change of 21% (23% among films), against a bar of 11% and 64% for predicting no change", "least_change_taken_as_resolved": "26%"}, "refractive index": {"bar": "missed, with an error in a change of 4.1% among films, against a bar of 3.5% and 19% for predicting no change", "least_change_taken_as_resolved": "7%"}, "dielectric constant κ": {"bar": "missed, with an error in a change of 37% (45% among films), against a bar of 15% and 90% for predicting no change", "least_change_taken_as_resolved": "57%"}, "mean bond length": {"bar": "missed, with an error in a change of 2.7% among films, against a bar of 2% and 22% for predicting no change", "least_change_taken_as_resolved": "4%"}, "mean coordination number": {"bar": "missed, with an error in a change of 13% (15% among films), against a bar of 10% and 69% for predicting no change", "least_change_taken_as_resolved": "17%"}}}, "density_g_per_cm3": {"mean": 6.182, "standard_error": 0.032, "cells": 6}, "youngs_modulus_gpa": {"mean": 112.346, "standard_error": 2.621, "cells": 6}, "refractive_index": {"mean": 2.16, "standard_error": 0.004, "cells": 4}, "static_dielectric_constant": {"mean": 15.205, "standard_error": 0.84, "cells": 4}, "mean_coordination": {"mean": 5.004, "standard_error": 0.032, "cells": 6}, "mean_bond_length_angstrom": {"mean": 2.032, "standard_error": 0.002, "cells": 6}, "formation_energy_ev_per_atom": {"mean": -1.666, "standard_error": 0.004, "cells": 6}, "reuss_lower_bound_on_youngs_modulus_gpa": 98.872, "neighbours": {"O": {"Sn": {"number": 1.655, "median_distance_angstrom": 2.064}, "Zn": {"number": 1.919, "median_distance_angstrom": 2.004}}, "Sn": {"O": {"number": 5.794, "median_distance_angstrom": 2.064}}, "Zn": {"O": {"number": 4.477, "median_distance_angstrom": 2.004}}}, "notes_on_the_results": {"remarks": ["HSE06's highest filled and lowest empty levels at Γ, which may be a defect's, lie 2.27, 2.18, 2.08, 2.04 eV apart in the cells. It puts the six levels on each side of the gap 1.20 eV further apart, on average, than r²SCAN does.", "No Tauc gap is given, since the fitted line ends below the cells' lowest transitions.", "The cells' own indices are 2.151, 2.156, 2.161, 2.171, and those cells' mean density is 6.222 g/cm³."]}, "run_times": ["r²SCAN response to a field in our DFT code, 4 runs (101 to 103 atoms): 27 to 33 s each on one H100."]}